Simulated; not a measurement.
{"formula": "Sn3O4", "space_group": "P2_1/c", "property": "core-level shift in X-ray photoemission", "of": {"line": "Sn 3d", "reference": "white tin, in space group 141"}, "method": {"name": "r²SCAN without spin–orbit coupling, with a core electron taken out of one atom in a supercell of 56 atoms, and the valence electrons relaxed (ΔSCF). Our own script subtracts the reference crystal's result", "program": "VASP 6.6.1, with our DFT code and pydefect 0.10.1 for a charged supercell's images", "known_error": "In our tests on 16 lines of oxides with a gap, 11 shifts were 0.4 to 1.5 eV above the measured ones, by 1.1 on average, and the others, which were Ti's and those of the narrow-gap Bi₂O₂Se, were up to 0.8 below them."}, "notes": ["The hole leaves the supercell charged. The screening part includes a correction of +0.38 eV for its periodic images, with the electrons' permittivity of 5.2 to 5.8 that our DFT code gives in r²SCAN.", "Counted from the valence band's top, as the known error's measurements of such crystals are too, a shift tells as much of that top as of the atom's charge. Counted from the Fermi level, as most spectra are, the line would lie higher by up to that top's real distance from the conduction band. The top is r²SCAN's, whose error differs between kinds of state, so a small shift between two crystals with unlike tops may be the functional's.", "The sites of Sn are numbered as the structure lists them, and a value without a site is the mean over its atoms.", "A positive shift is a higher binding energy than the reference's. The initial-state part is from the level's depth in the ground state, and the screening part is positive where the hole is screened less well than in the reference. Satellites, vibrations and surfaces are left out.", "The level's depth is from the crystal's own cell, and the screening part from two runs of the supercell with the same settings, with the hole and without. There the hole's atom is a species of its own, and the others may have softer PAW files.", "The reference was calculated at its measured structure.", "The remaining notes are on the crystal's structure and ground state.", "The gap in r²SCAN+rVV10 is typically 20 to 30% too narrow, by our tests."], "structure": {"cell": {"a": 8.142, "b": 4.843, "c": 5.751, "beta": 94.85}, "sites": [["Sn", "2a", 0, 0, 0], ["Sn", "4e", 0.3263, 0.0018, 0.7091], ["O", "4e", 0.0966, 0.1976, 0.7246], ["O", "4e", 0.2313, 0.6803, 0.5027]], "relaxed_in": "r²SCAN+rVV10", "starting_structure": "a calculated one from the Materials Cloud three-dimensional crystals database, as copied in the data set Massive Atomic Diversity"}, "values": {"binding_energy_from_the_valence_band_top_eV": 485.23, "binding_energy_shift_eV": 0.33, "initial_state_part_eV": -1.19, "screening_part_eV": 1.52, "binding_energy_from_the_valence_band_top_by_site_eV": {"Sn1": 485.44, "Sn2": 485.13}, "binding_energy_shift_by_site_eV": {"Sn1": 0.54, "Sn2": 0.23}, "initial_state_part_by_site_eV": {"Sn1": -1.04, "Sn2": -1.26}, "screening_part_by_site_eV": {"Sn1": 1.58, "Sn2": 1.49}, "counted_from": "the valence band's top", "reference_counted_from": "the Fermi level"}, "ground_state": {"method": "r²SCAN+rVV10", "program": "our DFT code", "energy_above_hull_meV_per_atom": 25, "magnetic_order": "none"}, "run_times": {"this_property": ["Our DFT code, r²SCAN DFPT permittivity and Born charges with their ground state (14 atoms, 80 k-points, 384-point k-mesh for the field's response in a reduced basis): 6.2 min on 16 vCPUs (Intel Xeon).", "pydefect, image-charge correction: 3 s on 4 vCPUs (AMD EPYC).", "Its runs, timed or not, include those on its reference."]}}